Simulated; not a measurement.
{"series": "Ions by the loss of F from HfMeFₙ, in the gas", "what_changes": "the number of F ligands, n", "about": "These values are gathered from the members' own records, and the series may have further members that aren't given here. A pair of members is compared in the methods that have both. The methods disagree on it if two put it in opposite orders, each by more than any stated margin, and it's otherwise too close to tell if one is within that margin. Signs are counted likewise. A percentage is null where the mean size is within the margin. Agreement between methods doesn't show that they're right.", "quantities": [{"quantity": "the threshold at 0 K of dissociative attachment, with the electron on what is lost, in eV", "methods_and_checks": ["A threshold is the least energy that an electron has to bring for the parts at rest, with no barrier or resonance calculated, and a negative one means that the step gives out energy. Single points in PySCF, in a triple-zeta basis with diffuse functions (quadruple zeta for CCSD(T)), on ωB97X-D3(BJ) structures, with a shared spin–orbit shift and, unless the value is vertical, zero-point energy. A member may never have been made. Each ion has the lowest form that any start reached. Other isomers weren't searched for, and may lie lower. Thresholds of attachment aren't checked against measurements."], "members": [{"member": "e⁻ + HfMeF → HfMe + F⁻", "ωB97M-V": 3.47, "PBE0-D3(BJ)": 3.46, "r²SCAN-D4": 3.66, "B2GP-PLYP-D3(BJ)": 3.49, "CCSD(T)": 3.56}, {"member": "e⁻ + HfMeF2 → HfMeF + F⁻", "ωB97M-V": 3.41, "PBE0-D3(BJ)": 3.64, "r²SCAN-D4": 3.73, "B2GP-PLYP-D3(BJ)": 3.47, "CCSD(T)": 3.34}, {"member": "e⁻ + HfMeF3 → HfMeF2 + F⁻", "ωB97M-V": 3.79, "PBE0-D3(BJ)": 3.73, "r²SCAN-D4": 3.81, "B2GP-PLYP-D3(BJ)": 3.77, "CCSD(T)": 3.8}], "agreement": {"margin": 0.05, "all methods": {"on_each_member's_sign": {"agree": 3, "disagree": 0}, "on_each_pair's_order": {"agree": 2, "disagree": 1}}, "PBE0-D3(BJ) against ωB97M-V": {"on_each_member's_sign": {"agree": 3, "disagree": 0}, "on_each_pair's_order": {"agree": 2, "disagree": 1}, "mean_difference": 0.0533, "mean_absolute_difference_as_percent_of_the_mean_size": 2.8, "mean_absolute_difference_in_changes_between_members_as_percent_of_their_mean_size": 76.3}, "r²SCAN-D4 against ωB97M-V": {"on_each_member's_sign": {"agree": 3, "disagree": 0}, "on_each_pair's_order": {"agree": 2, "disagree": 1}, "mean_difference": 0.177, "mean_absolute_difference_as_percent_of_the_mean_size": 5.0, "mean_absolute_difference_in_changes_between_members_as_percent_of_their_mean_size": 78.9}, "B2GP-PLYP-D3(BJ) against ωB97M-V": {"on_each_member's_sign": {"agree": 3, "disagree": 0}, "on_each_pair's_order": {"agree": 2, "disagree": 0, "too_close_to_tell": 1}, "mean_difference": 0.02, "mean_absolute_difference_as_percent_of_the_mean_size": 0.9, "mean_absolute_difference_in_changes_between_members_as_percent_of_their_mean_size": 21.1}, "CCSD(T) against ωB97M-V": {"on_each_member's_sign": {"agree": 3, "disagree": 0}, "on_each_pair's_order": {"agree": 3, "disagree": 0}, "mean_difference": 0.01, "mean_absolute_difference_as_percent_of_the_mean_size": 1.6, "mean_absolute_difference_in_changes_between_members_as_percent_of_their_mean_size": 42.1}}}, {"quantity": "the threshold at 0 K of dissociative ionisation, in eV", "methods_and_checks": ["A threshold is the least energy that an electron has to bring for the parts at rest, with no barrier or resonance calculated, and a negative one means that the step gives out energy. Single points in PySCF, in a triple-zeta basis with diffuse functions (quadruple zeta for CCSD(T)), on ωB97X-D3(BJ) structures, with a shared spin–orbit shift and, unless the value is vertical, zero-point energy. A member may never have been made. Each ion has the lowest form that any start reached. Other isomers weren't searched for, and may lie lower. The check that follows covers only the members that are marked as within it. On 16 measured thresholds of dissociative ionisation (of halomethanes, three hydrides and three carbonyls), ωB97M-V is off by a mean of 0.25 eV (2.1%), which passes the limit of 3% that was set beforehand, as do its trends."], "members": [{"member": "e⁻ + HfMeF → HfMe⁺ + F + 2 e⁻", "note": "In ωB97M-V, HfMe⁺ is a mixture of spins (⟨S²⟩ is 0.33, against 0.00 for a pure singlet), and no energy is corrected for that.", "ωB97M-V": 13.18, "PBE0-D3(BJ)": 13.02, "r²SCAN-D4": 13.25, "B2GP-PLYP-D3(BJ)": 13.22, "CCSD(T)": 13.37}, {"member": "e⁻ + HfMeF2 → HfMeF⁺ + F + 2 e⁻", "ωB97M-V": 13.74, "PBE0-D3(BJ)": 13.6, "r²SCAN-D4": 13.78, "B2GP-PLYP-D3(BJ)": 13.73, "CCSD(T)": 13.81}, {"member": "e⁻ + HfMeF3 → HfMeF2⁺ + F + 2 e⁻", "ωB97M-V": 14.39, "PBE0-D3(BJ)": 14.24, "r²SCAN-D4": 14.37, "B2GP-PLYP-D3(BJ)": 14.42, "CCSD(T)": 14.46}], "agreement": {"margin": 0.05, "all methods": {"on_each_member's_sign": {"agree": 3, "disagree": 0}, "on_each_pair's_order": {"agree": 3, "disagree": 0}}, "PBE0-D3(BJ) against ωB97M-V": {"on_each_member's_sign": {"agree": 3, "disagree": 0}, "on_each_pair's_order": {"agree": 3, "disagree": 0}, "mean_difference": -0.15, "mean_absolute_difference_as_percent_of_the_mean_size": 1.1, "mean_absolute_difference_in_changes_between_members_as_percent_of_their_mean_size": 1.7}, "r²SCAN-D4 against ωB97M-V": {"on_each_member's_sign": {"agree": 3, "disagree": 0}, "on_each_pair's_order": {"agree": 3, "disagree": 0}, "mean_difference": 0.03, "mean_absolute_difference_as_percent_of_the_mean_size": 0.3, "mean_absolute_difference_in_changes_between_members_as_percent_of_their_mean_size": 7.4}, "B2GP-PLYP-D3(BJ) against ωB97M-V": {"on_each_member's_sign": {"agree": 3, "disagree": 0}, "on_each_pair's_order": {"agree": 3, "disagree": 0}, "mean_difference": 0.02, "mean_absolute_difference_as_percent_of_the_mean_size": 0.2, "mean_absolute_difference_in_changes_between_members_as_percent_of_their_mean_size": 4.1}, "CCSD(T) against ωB97M-V": {"on_each_member's_sign": {"agree": 3, "disagree": 0}, "on_each_pair's_order": {"agree": 3, "disagree": 0}, "mean_difference": 0.11, "mean_absolute_difference_as_percent_of_the_mean_size": 0.8, "mean_absolute_difference_in_changes_between_members_as_percent_of_their_mean_size": 9.9}}}, {"quantity": "the threshold at 0 K of dissociative attachment, with the electron on what remains, in eV", "methods_and_checks": ["A threshold is the least energy that an electron has to bring for the parts at rest, with no barrier or resonance calculated, and a negative one means that the step gives out energy. Single points in PySCF, in a triple-zeta basis with diffuse functions (quadruple zeta for CCSD(T)), on ωB97X-D3(BJ) structures, with a shared spin–orbit shift and, unless the value is vertical, zero-point energy. A member may never have been made. Each ion has the lowest form that any start reached. Other isomers weren't searched for, and may lie lower. Thresholds of attachment aren't checked against measurements."], "members": [{"member": "e⁻ + HfMeF → HfMe⁻ + F", "ωB97M-V": 6.83, "PBE0-D3(BJ)": 6.47, "r²SCAN-D4": 6.65, "B2GP-PLYP-D3(BJ)": 6.81, "CCSD(T)": 6.79}, {"member": "e⁻ + HfMeF2 → HfMeF⁻ + F", "ωB97M-V": 6.23, "PBE0-D3(BJ)": 6.2, "r²SCAN-D4": 6.43, "B2GP-PLYP-D3(BJ)": 6.28, "CCSD(T)": 6.16}, {"member": "e⁻ + HfMeF3 → HfMeF2⁻ + F", "ωB97M-V": 6.23, "PBE0-D3(BJ)": 6.14, "r²SCAN-D4": 6.35, "B2GP-PLYP-D3(BJ)": 6.19, "CCSD(T)": 6.09}], "agreement": {"margin": 0.05, "all methods": {"on_each_member's_sign": {"agree": 3, "disagree": 0}, "on_each_pair's_order": {"agree": 2, "disagree": 0, "too_close_to_tell": 1}}, "PBE0-D3(BJ) against ωB97M-V": {"on_each_member's_sign": {"agree": 3, "disagree": 0}, "on_each_pair's_order": {"agree": 2, "disagree": 0, "too_close_to_tell": 1}, "mean_difference": -0.16, "mean_absolute_difference_as_percent_of_the_mean_size": 2.5, "mean_absolute_difference_in_changes_between_members_as_percent_of_their_mean_size": 55.0}, "r²SCAN-D4 against ωB97M-V": {"on_each_member's_sign": {"agree": 3, "disagree": 0}, "on_each_pair's_order": {"agree": 2, "disagree": 0, "too_close_to_tell": 1}, "mean_difference": 0.0467, "mean_absolute_difference_as_percent_of_the_mean_size": 2.6, "mean_absolute_difference_in_changes_between_members_as_percent_of_their_mean_size": 63.3}, "B2GP-PLYP-D3(BJ) against ωB97M-V": {"on_each_member's_sign": {"agree": 3, "disagree": 0}, "on_each_pair's_order": {"agree": 2, "disagree": 0, "too_close_to_tell": 1}, "mean_difference": -0.00333, "mean_absolute_difference_as_percent_of_the_mean_size": 0.6, "mean_absolute_difference_in_changes_between_members_as_percent_of_their_mean_size": 15.0}, "CCSD(T) against ωB97M-V": {"on_each_member's_sign": {"agree": 3, "disagree": 0}, "on_each_pair's_order": {"agree": 2, "disagree": 0, "too_close_to_tell": 1}, "mean_difference": -0.0833, "mean_absolute_difference_as_percent_of_the_mean_size": 1.3, "mean_absolute_difference_in_changes_between_members_as_percent_of_their_mean_size": 16.7}}}]}